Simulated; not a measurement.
{"formula": "Co2Ni8Pd", "space_group": "C2/m", "property": "electric field gradients and quadrupole couplings", "method": {"name": "r²SCAN", "program": "our DFT code", "known_error": "In our tests on 74 crystals, none a known magnet or with a U, 83 quadrupole couplings lay typically 10% from the measured ones, but small ones can be far off, and in four salts with nearly degenerate d orbitals Fe's Mössbauer splittings were mostly 1.6 to 3 times too large."}, "notes": ["The gradients are for atoms at rest. Vzz is the tensor's principal value of largest size. A coupling is the size of eQVzz/h, for the isotope's tabulated quadrupole moment Q (Stone, IAEA, INDC(NDS)-0833, 2021). A site's number counts its element's sites in the structure's order.", "The gradient at Pd is what is left of large parts that cancel. In our repeats of gradients over 0.3 × 10²¹ V/m² that passed our other checks, our DFT code's and VASP's sizes differed by over a quarter at 3 of 36 sites of Pd and 12 of 55 of Pt.", "The gradient at Ni1, Ni2, Ni3 and Ni4 is less sure than the known error says. In our repeats of gradients over 0.3 × 10²¹ V/m² that passed our other checks, our DFT code's and VASP's sizes differed by over a quarter at 17 of 48 sites of Ni and 12 of 44 of Ir, against 4% of all others.", "The gradients are those of the magnetic state, whose order, uneven filling of the orbitals or slight distortion can give a site a gradient or an asymmetry that the structure's symmetry forbids. Where it makes a site's atoms differ, the largest is given. An NQR line leaves out the hyperfine field of that order, which would split it.", "The remaining notes are on the crystal's structure and ground state.", "r²SCAN puts the magnetic metals Cr, Fe and Co too low in energy beside many of their compounds, so one that has been made can seem unstable, most of all where that element is among its competing phases.", "r²SCAN can give a metal moments that are too large, or that the real one lacks, and can choose the wrong order."], "caution": "Some of these results are doubtful; see the notes after them.", "structure": {"cell": {"a": 12.785, "b": 3.51, "c": 5.566, "beta": 104.73}, "sites": [["Co", "4i", 0.271, 0, 0.3674], ["Ni", "4i", 0.0927, 0, 0.461], ["Ni", "4i", 0.1851, 0, 0.9079], ["Ni", "4i", 0.359, 0, 0.809], ["Ni", "4i", 0.4504, 0, 0.2815], ["Pd", "2a", 0, 0, 0]], "relaxed_in": "r²SCAN", "starting_structure": "a calculated one from the Alexandria database"}, "values": {"sites": {"Co": {"Vzz_1e21_V_per_m2": 1.14, "asymmetry": 0.15, "Vzz_axis": "at 52° to its shortest bond (to Ni)", "isotope": "59Co", "quadrupole_coupling_size_MHz": 11.6, "highest_NQR_line_MHz": 2.48}, "Ni1": {"Vzz_1e21_V_per_m2": -0.8, "asymmetry": 0.29, "isotope": "61Ni", "quadrupole_coupling_size_MHz": 3.14, "highest_NQR_line_MHz": 1.59}, "Ni2": {"Vzz_1e21_V_per_m2": -0.63, "asymmetry": 0.98, "isotope": "61Ni", "quadrupole_coupling_size_MHz": 2.46, "highest_NQR_line_MHz": 1.41}, "Ni3": {"Vzz_1e21_V_per_m2": 1.84, "asymmetry": 0.85, "isotope": "61Ni", "quadrupole_coupling_size_MHz": 7.22, "highest_NQR_line_MHz": 4.02}, "Ni4": {"Vzz_1e21_V_per_m2": -1.23, "asymmetry": 0.55, "isotope": "61Ni", "quadrupole_coupling_size_MHz": 4.82, "highest_NQR_line_MHz": 2.53}, "Pd": {"Vzz_1e21_V_per_m2": 0.3, "asymmetry": 0.0, "isotope": "105Pd", "quadrupole_coupling_size_MHz": 4.72, "highest_NQR_line_MHz": 1.42}}}, "ground_state": {"method": "r²SCAN", "program": "our DFT code", "energy_above_hull_meV_per_atom": 26, "magnetic_order": "ferromagnetic"}, "notes_on_the_results": {"notes": ["By Löwdin's projections, Co's d orbitals hold 7.72 electrons, and dxy + dx²−y² − (dxz + dyz)/2 − dz² is +0.04, with z along the axis of Vzz. These counts move charge from anions to cations, so they compare only between sites with like neighbours, and to about 0.03 electron. A positive imbalance makes Vzz more positive, but uneven p orbitals, which aren't counted, often outweigh it.", "At Ni1, Ni2, Ni3, Ni4 and Pd, a coarser mesh of k-points may change the gradient by up to a quarter, or by 0.04 × 10²¹ V/m² where it is small.", "Where the asymmetry is near 1, Vzz's sign and axis say little."]}, "run_times": {"this_property": ["Our DFT code, r²SCAN single point with electric field gradients, 2 runs (11 atoms, spin-polarised): 2.0 min (800 k-points) and 2.8 min (1,600 k-points) on 16 vCPUs (AMD EPYC).", "Our DFT code, r²SCAN single point (11 atoms, 800 k-points, spin-polarised): 1.9 min on 16 vCPUs (AMD EPYC).", "Together these used 1.8 vCPU-hours."]}}